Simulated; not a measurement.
{"formula": "InCr3Se3", "space_group": "P6_3/m", "property": "magnetocrystalline anisotropy and orbital moments", "method": {"name": "r²SCAN with spin–orbit coupling, in the projected form, by second variation, without the spins' canting", "program": "dft", "known_error": "Our tests hardly cover such a crystal, and so don't give its error. r²SCAN has no unique form for spins that can tilt. On 60 random magnets with small cells, in the DFT code but with older PAW data and coarser k-meshes, the spin–orbit part in its multicollinear form, which we trust less, differed from the projected form's by a median of 21%, and had the other sign for 6."}, "notes": ["These values belong to the calculated collinear order, which may well not be the real one, and another order would have others.", "In the calculated order, spins are opposed in all of the Cr–Cr pairs at 2.88 Å and in none at 3.04 Å. The real crystal's pattern can be another.", "The anisotropy is for 0 K, and includes the dipolar energy. We haven't tested the orbital moments against measurements.", "The remaining notes are on the crystal's structure and ground state.", "A non-collinear magnetic order, of which none was calculated, may be lower.", "r²SCAN can choose the wrong magnetic order, or give one to a crystal that really has none.", "r²SCAN puts the magnetic metals Cr, Fe and Co too low in energy beside many of their compounds, so this crystal's energy above the hull may be too high."], "caution": "Some of these results are doubtful; see the notes after them.", "structure": {"cell": {"a": 8.878, "c": 4.563}, "sites": [["In", "2c", "1/3", "2/3", 0.25], ["Cr", "6h", 0.0441, 0.2159, 0.25], ["Se", "6h", 0.3584, 0.2855, 0.25]], "relaxed_in": "r²SCAN", "starting_structure": "a guess, made by putting other elements into another crystal's structure, and relaxing or resizing it with learned potentials"}, "values": {"anisotropy_constant_MJ_per_m3": -0.56, "anisotropy_energy_meV_per_magnetic_atom": -0.18, "easy_plane_at_right_angles_to": "c", "direction_is_clear_of_the_known_error": null, "orbital_moments_μB": {"spins along c": {"Se": 0.003}, "spins along [−0.10 1 0]": {"Se": -0.001}}}, "ground_state": {"method": "r²SCAN", "program": "dft", "energy_above_hull_meV_per_atom": 90, "magnetic_order": "antiferromagnetic"}, "notes_on_the_results": {"notes": ["These values may be far off, even in sign, since it is an insulator whose Cr has 4 of one spin's d orbitals, and none of the other's, over 80% full.", "Spin–orbit coupling is added to the collinear state by second variation. In r²SCAN the spin moments within atomic spheres are Cr ±3.25 μB. Without spin–orbit coupling, and on a rough k-mesh, the gap is about 0.7 eV.", "The spins come out lying in the plane at right angles to c. Along c they cost 0.180 meV per magnetic atom more, so K = −0.56 MJ/m³. In our tests on insulators semilocal functionals have missed by as much as this K, so which direction is easiest is in some doubt. The order has less symmetry than the crystal, and this is for the domain whose spins are reversed by the shortest step along [110] and kept by that along a.", "In meV per magnetic atom, the energy along [−0.10 1 0] less that along c is made of −0.094 from spin–orbit coupling in second variation and −0.086 from the dipolar fields between the atoms (without a sample's shape). Half the change in each element's spin–orbit energy is In +0.015, Cr −0.020, Se −0.090. That splits what two elements cause together equally between them, and would add up to the first part if second order were exact.", "Orbital moments are means over a site's atoms, projected on orthogonalised (Löwdin) atomic orbitals, in second variation, and positive where parallel to the atom's spin.", "The dipolar part is summed over the spin density of the run without spin–orbit coupling. It leaves out each atom's field on itself, taking an atom to be all the points that lie nearest to it. With touching spheres as the atoms, it would be −0.092 meV per magnetic atom, in place of −0.086.", "In its projected form, r²SCAN sees the spin density only along the direction that is being tested, so a tilt of the spins away from that direction has no exchange field. Symmetry lets the spins cant when they lie along some of these directions. The projected form leaves out the energy of that canting, which can exceed the whole anisotropy, and reverse its sign. Second variation in the multicollinear form, which includes canting but can also give an ion a false anisotropy, above all one of spin ½, would make the whole energy along [−0.10 1 0] less that along c −0.164 meV per magnetic atom, in place of −0.180.", "The finest k-mesh has 240 points, with a smearing of 0.05 eV. The directions are compared by their free energies at that smearing. The PAW data and the cutoff, of 528 eV, are the defaults of the DFT code.", "The remaining notes are on the crystal's structure and ground state.", "The crystal's relaxation moved far from the starting structure.", "In its magnetic order, a distortion strains the crystal by up to 0.2%, which is averaged out in the structure that is given.", "Without a U, the gap in r²SCAN of a compound with moments on an open d shell can be several times too narrow."]}, "run_times": {"this_property": ["r²SCAN single point (28 atoms, 30 k-points, spin-polarised): 19 s on 8 vCPUs (Intel Xeon).", "NumPy and SciPy, dipolar sum over the spin density: 12 s on 8 vCPUs (Intel Xeon).", "r²SCAN single point with force-theorem magnetic anisotropy, continued from the converged state, 3 runs (28 atoms, 30 k-points, spin-polarised): from 2.5 min to 11 min (240-point k-mesh for the non-self-consistent bands) on 8 vCPUs (Intel Xeon), summing to 21 min.", "Together these used 2.8 vCPU-hours."]}}